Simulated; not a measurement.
{"property": "formation energy and charge levels of a defect in a 2D semiconductor or insulator", "host": "monolayer GeSe (puckered)", "formula": "GeSe", "defect": "Au on a site of Se", "symbol": "Au_Se", "series": ["Atoms on a site of Se, in monolayer GeSe, with what is put in changing", "Monolayers with Au on the site of an anion, with the host changing"], "method": "Plane-wave PAW DFT in our DFT code, on a free-standing monolayer that repeats only in its plane, with no symmetry and no vibrations. r²SCAN+rVV10 made 70 rough relaxations in a cell of 48 sites at one k-point, from different sites, remade bonds, random moves and net spins, and from the lowest neutral shapes among 120 relaxations in a learned potential. The search had no starts from the learned potential PET-MAD. In 3,051 other cases its starts gave a neutral form over 0.1 eV (4% of a typical gap) below the other first starts' in 1.0%, and such a form of another defect in 2.4%. That test covered only neutral states. r²SCAN+rVV10 relaxed the lowest few at each charge in the main cell of 100 sites at Γ, and HSE06, which has no dispersion here, relaxed the lowest few of those, and each charge's shape at the next. r²SCAN+rVV10 also tried HSE06's lowest. rev-vdW-DF2 relaxed only r²SCAN+rVV10's lowest, or failing that HSE06's. Each of these three functionals has its own lattice, which is held. Forces were brought under 0.025 eV/Å. The charges from −2 to +2 were tried. The screened hybrid is a single point on HSE06's structure. It is r²SCAN with a share of exact exchange that follows the sheet's calculated screening, from 8% at short range to 100% at long range. Spin–orbit coupling is only in the values that name it, which are single points with any moment along the normal. Each listed charge's lowest state in the main cell was tested by our DFT code's search for lower electronic states. A charged cell is corrected to a lone defect by our own form of the dielectric-slab correction (after Komsa and others, Phys. Rev. X 4, 031044), with r²SCAN+rVV10's static polarisabilities and the far atoms' potentials.", "lab_check_and_known_error": "This kind missed its lab check for levels, sites and ionisation energies, and passed it for the type of doping. The levels were measured by tunnelling in Mo and W dichalcogenides on substrates, while these sheets are free, and are themselves uncertain by 0.1 to 0.35 eV. With spin–orbit shifts added, HSE06's one-electron levels missed 21 measured depths by 0.30 eV on average (14% of the gap, against a mark of 10%), mostly by being shallower, and ordered 87% of clearly different pairs rightly. Its charge transition levels missed 12 by 0.29 eV (15%), the screened hybrid's by 0.27 (14%), and both ordered only 55% rightly. HSE06 had the measured type of doping in 24 of 26 cases, and the site, shape or spin in 10 of 14, some of them measured on thicker crystals, and two hosts' ionisation energies missed by 3% on average. Before doubtful measurements were set aside those were 25 of 29, 10 of 15 and, for three hosts, 6%. No formation energy was checked against a measurement. In r²SCAN+rVV10, and mostly in Mo and W dichalcogenides, a cell about twice as large moved formation energies and levels by 0.02 eV on average (under 1% of the mean energy or gap), though a shallow carrier's can move by 0.2. In that functional VASP repeated 49 formation energies to 0.02 eV on average (0.7% of their mean size), and 99 levels to under 0.01 eV (0.3% of the gap). In 59 cases from across this kind, a search with three times the starts found an HSE06 state that was over 0.1 eV lower (4% of a typical gap) at 10 of 195 charges, by up to 0.85 eV, though at none in a Mo or W dichalcogenide.", "definitions": "A defect counts as named while its guests stay near their sites and no other atom leaves its own by most of a bond. Other defects of the same atoms, such as swaps, weren't searched in full. Charge transition levels are thermodynamic, between the lowest shapes and spins found at each charge, and include the weakly screened energy of charging a sheet in vacuum. Of the band gaps, only the screened hybrid's and G₀W₀'s have that energy too, so a level just beyond another method's edge (a negative depth) can be inside a free sheet's gap. The screened hybrid's depths can be a few tenths of an eV too large, as its gap is mostly wider than G₀W₀'s and lacks spin–orbit coupling. A substrate or a dielectric would narrow the gap, and make donors and acceptors shallower. A carrier spreads over the cell if its mean weight on the outer half of the atoms is over 60% of that on all. A charge that is only such a carrier isn't counted, and a method that doesn't hold a charge has no value for its levels. A defect that is positive at mid-gap acts as a donor, and one that is negative as an acceptor, while a neutral one may still be a deep trap. There two charges are given where a level lies within 0.1 eV, and a neutral defect's spread carrier counts as given up. The screening length is 2π times the in-plane polarisability. One-electron levels are Kohn–Sham eigenvalues above that method's valence band, aligned by the far atoms with no charge correction. They're among the ten bands on either side of the last filled one, less those that spread over the cell. Without spin or spin–orbit coupling each holds two electrons. HSE06's solid reservoirs have r²SCAN+rVV10's cells, which are scaled to its own minimum unless they hold layers, chains or molecules. In a limit that is rich in one of the host's elements, the monolayer sets the other's, and no further compound is considered. A method in which the monolayer is unstable against its elements has no such limits. Heights count from the bent sheet, and nearest atoms are in Å from the defect's middle, with z along the normal. Moments are Hirshfeld's. A small v is a vacancy.", "notes": ["Au_Se(-2) fits the model of its charge poorly, so its correction is less sure.", "At the charge +2, r²SCAN+rVV10 didn't hold a further hole at the defect.", "In the screened hybrid the charge -2 isn't listed as stable, since it's the lowest only at Fermi levels where the perfect sheet itself traps carriers, or within 0.05 eV of those."], "host_values": {"lattice_constants_Å": {"HSE06": [3.798, 4.605], "r²SCAN+rVV10": [3.765, 4.633], "rev-vdW-DF2": [3.96, 4.285]}, "bonds_in_HSE06_Å": {"Ge–Se": [2.52, 2.57]}, "band_gap_eV": {"HSE06": 1.91, "screened hybrid": 2.65, "r²SCAN+rVV10": 1.61, "rev-vdW-DF2": 1.19, "r²SCAN+rVV10 with spin–orbit coupling": 1.57, "G₀W₀ from r²SCAN, on HSE06's structure": 2.65}, "valence_band_from_the_vacuum_eV": {"HSE06": -5.12, "screened hybrid": -5.51, "r²SCAN+rVV10": -4.99, "rev-vdW-DF2": -4.71, "r²SCAN+rVV10 with spin–orbit coupling": -4.97}, "static_screening_length_in_r²SCAN+rVV10_Å": 46.0, "carriers_trapped_by_the_perfect_sheet": {"about": "In the same cells and methods, the sheet with no defect was searched for a pair of holes or of electrons that traps itself, from joined atoms and broken bonds, and in HSE06 for a single carrier, from a few distortions. A positive depth means that they are lower trapped than in the band, and a negative one that the state is metastable. No barrier to trapping was calculated, and none of this was checked against a measurement.", "states": [{"carriers": "an electron", "structure_in_HSE06": "No bond is made or broken. The largest moment is 0.23 μB, on Ge.", "transition": "(0/-1)", "below_the_conduction_band_eV": {"HSE06": -0.34, "screened hybrid": 0.04}}, {"carriers": "two electrons", "structure_in_HSE06": "Of the host's atoms, these have drawn together: Ge–Ge from 3.94 to 2.61 Å, Ge–Se from 3.45 to 2.61 Å and Ge–Se from 3.45 to 2.74 Å. Of the host's atoms, these have drawn apart: Ge–Se from 2.57 to 3.12 Å, Ge–Se from 2.57 to 3.16 Å and Ge–Se from 2.57 to 3.47 Å. The sheet bends by 0.3 Å across the cell.", "transition": "(0/-2)", "below_the_conduction_band_eV": {"HSE06": -0.17, "screened hybrid": 0.22, "r²SCAN+rVV10": -0.33}}]}, "formation_energy_eV_per_formula_unit": {"HSE06": -0.36, "r²SCAN+rVV10": -0.17, "rev-vdW-DF2": -0.29}}, "formation_energy_when_neutral_eV": {"from fcc Au and solid Se (P3_121)": {"HSE06": 1.87, "r²SCAN+rVV10": 1.87, "rev-vdW-DF2": 1.6}, "on the two limits": "They are lower bounds, since a guest's own compounds with the host's elements may form first, which can raise them by several eV.", "Ge-rich, with Au from fcc Au": {"HSE06": 1.51, "r²SCAN+rVV10": 1.7, "rev-vdW-DF2": 1.3}, "Se-rich, with Au from fcc Au": {"HSE06": 1.87, "r²SCAN+rVV10": 1.87, "rev-vdW-DF2": 1.6}}, "charge_with_the_Fermi_level_at_mid_gap": {"HSE06": "0", "screened hybrid": "0", "r²SCAN+rVV10": "0", "rev-vdW-DF2": "0"}, "charges_stable_within_the_gap": {"HSE06": [1, 0, -1], "screened hybrid": [1, 0, -1]}, "charge_transition_levels": [{"transition": "(+1/0)", "from_the_vacuum_eV": {"HSE06": -4.38, "screened hybrid": -4.49, "r²SCAN+rVV10": -4.44, "rev-vdW-DF2": -4.35, "r²SCAN+rVV10 with spin–orbit coupling": -4.48}, "above_the_valence_band_eV": {"HSE06": 0.73, "screened hybrid": 1.03, "r²SCAN+rVV10": 0.54, "rev-vdW-DF2": 0.37, "r²SCAN+rVV10 with spin–orbit coupling": 0.49}, "below_the_conduction_band_eV": {"HSE06": 1.17, "screened hybrid": 1.63, "r²SCAN+rVV10": 1.06, "rev-vdW-DF2": 0.82, "r²SCAN+rVV10 with spin–orbit coupling": 1.08}}, {"transition": "(0/-1)", "from_the_vacuum_eV": {"HSE06": -3.83, "screened hybrid": -3.87, "r²SCAN+rVV10": -3.82, "rev-vdW-DF2": -3.87, "r²SCAN+rVV10 with spin–orbit coupling": -3.85}, "above_the_valence_band_eV": {"HSE06": 1.28, "screened hybrid": 1.65, "r²SCAN+rVV10": 1.17, "rev-vdW-DF2": 0.84, "r²SCAN+rVV10 with spin–orbit coupling": 1.12}, "below_the_conduction_band_eV": {"HSE06": 0.62, "screened hybrid": 1.01, "r²SCAN+rVV10": 0.44, "rev-vdW-DF2": 0.35, "r²SCAN+rVV10 with spin–orbit coupling": 0.45}}, {"transition": "(-1/-2)", "from_the_vacuum_eV": {"HSE06": -2.98, "screened hybrid": -3.06, "r²SCAN+rVV10": -3.01, "rev-vdW-DF2": -3.04, "r²SCAN+rVV10 with spin–orbit coupling": -3.03}, "above_the_valence_band_eV": {"HSE06": 2.14, "screened hybrid": 2.46, "r²SCAN+rVV10": 1.98, "rev-vdW-DF2": 1.68, "r²SCAN+rVV10 with spin–orbit coupling": 1.94}, "below_the_conduction_band_eV": {"HSE06": -0.23, "screened hybrid": 0.2, "r²SCAN+rVV10": -0.37, "rev-vdW-DF2": -0.49, "r²SCAN+rVV10 with spin–orbit coupling": -0.37}, "notes_on_the_results": {"caution": ["In HSE06 and the screened hybrid the perfect sheet's own level for trapped electrons is deeper than this one or within 0.2 eV of it, so in this step the defect holds them little better, if at all."]}}], "agreement_of_the_methods": "HSE06, r²SCAN+rVV10 and rev-vdW-DF2 agree on the sign of the formation energy from the elements, and span 0.27 eV, or 14% of the largest. HSE06, screened hybrid, r²SCAN+rVV10 and rev-vdW-DF2 agree on its charge at mid-gap. From the vacuum, the 4 functionals' (+1/0) levels span 0.14 eV, or 7% of HSE06's gap. From the vacuum, the 4 functionals' (0/-1) levels span 0.05 eV, or 3% of HSE06's gap. From the vacuum, the 4 functionals' (-1/-2) levels span 0.08 eV, or 4% of HSE06's gap.", "states": [{"charge": 1, "method": "HSE06", "net_spin_μB": 0, "structure": "One Au lies 0.06 Å outwards and 0.45 Å sideways from a site of Se, with 5 Ge at 2.62, 2.65 (×2) and 2.84 (×2) Å. The sheet bends by 0.3 Å across the cell.", "Bader_charges_e": ["Au -0.47"], "one_electron_levels_in_the_gap_eV": {"HSE06": ["1.36: empty, 58% on Ge, 30% on Se, 12% on Au", "1.43: empty, 60% on Ge, 25% on Se, 14% on Au"], "r²SCAN+rVV10 with spin–orbit coupling": ["0.91 (×2): empty", "1.11 (×2): empty", "1.54 (×2): empty"]}, "charge_correction_eV": 0.58, "nearest_atoms": ["Au 0.00 0.00 0.93", "Ge -1.78 1.97 1.02", "Ge 1.78 1.97 1.02", "Ge 0.00 -0.11 -1.69", "Ge 1.76 -2.23 0.82", "Ge -1.76 -2.23 0.82", "Se 1.90 -1.80 -1.65", "Se -1.90 -1.81 -1.65", "Se -3.75 0.42 0.89", "Se 3.75 0.42 0.89", "Se 1.87 2.72 -1.33", "Se -1.87 2.72 -1.33"]}, {"charge": 0, "method": "HSE06", "net_spin_μB": 1, "structure": "One Au lies 0.46 Å sideways from a site of Se, with 5 Ge at 2.59 (×2), 2.65, 2.75 and 2.88 Å. The sheet bends by 0.3 Å across the cell.", "largest_moments_μB": ["Ge 0.34", "Au 0.14", "Ge 0.08", "Ge 0.07"], "Bader_charges_e": ["Au -0.57"], "one_electron_levels_in_the_gap_eV": {"HSE06": ["0.67: up, filled, 57% on Ge, 30% on Se, 13% on Au", "1.54: up, empty, 59% on Ge, 28% on Se, 13% on Au", "1.41: down, empty, 60% on Ge, 28% on Se, 12% on Au", "1.61: down, empty, 59% on Ge, 28% on Se, 13% on Au"], "r²SCAN+rVV10 with spin–orbit coupling": ["0.60: filled", "1.01: empty", "1.19: empty", "1.29: empty"]}, "nearest_atoms": ["Au 0.00 0.00 0.94", "Ge -1.88 1.77 1.09", "Ge 1.74 1.96 1.32", "Ge -0.27 -0.24 -1.62", "Ge 1.57 -2.25 0.79", "Ge -1.89 -2.17 0.81", "Se 1.74 -1.85 -1.65", "Se 3.68 0.35 0.97", "Se 1.76 2.71 -1.08", "Se -2.00 2.67 -1.22", "Se -3.95 0.29 0.88", "Se -2.13 -1.95 -1.67"]}, {"charge": -1, "method": "HSE06", "net_spin_μB": 0, "structure": "One Au lies 0.11 Å inwards and 0.38 Å sideways from a site of Se, with 5 Ge at 2.58, 2.62 (×2), 2.70 and 2.81 Å. Of the host's atoms, these have drawn apart: Ge–Se from 2.57 to 3.33 Å. The sheet bends by 0.4 Å across the cell.", "Bader_charges_e": ["Au -0.66"], "one_electron_levels_in_the_gap_eV": {"HSE06": ["0.62: filled, 58% on Ge, 32% on Se, 10% on Au", "1.58: empty, 59% on Ge, 27% on Se, 14% on Au"], "r²SCAN+rVV10 with spin–orbit coupling": ["0.60 (×2): filled", "1.26 (×2): empty"]}, "charge_correction_eV": 0.56, "nearest_atoms": ["Au 0.00 0.00 0.83", "Ge -1.84 1.82 1.26", "Ge 1.65 1.93 1.42", "Ge -0.25 -0.60 -1.67", "Ge -1.67 -2.12 0.69", "Ge 1.55 -2.34 0.69", "Se 3.58 0.21 0.94", "Se 1.72 2.67 -1.01", "Se -1.98 2.62 -1.10", "Se -3.90 0.17 0.89", "Se 1.80 -2.13 -1.77"], "next_states_found": [{"higher_by_eV": {"HSE06": 0.02}, "net_spin_μB": 0, "structure": "One Au lies 0.10 Å inwards and 0.34 Å sideways from a site of Se, with 5 Ge at 2.58, 2.63 (×2) and 2.75 (×2) Å. Of the host's atoms, these have drawn apart: Ge–Se from 2.57 to 3.03 Å and Ge–Se from 2.57 to 3.07 Å. The sheet bends by 0.4 Å across the cell."}, {"higher_by_eV": {"HSE06": 0.14}, "net_spin_μB": 2, "structure": "One Au lies 0.38 Å sideways from a site of Se, with 5 Ge at 2.54, 2.61 (×2) and 2.72 (×2) Å. The sheet bends by 0.2 Å across the cell."}]}, {"charge": -2, "method": "HSE06", "net_spin_μB": 1, "structure": "One Au lies 0.25 Å sideways from a site of Se, with 5 Ge at 2.54, 2.58 (×2) and 2.68 (×2) Å. Of the host's atoms, these have drawn apart: Ge–Se from 2.57 to 3.27 Å and Ge–Se from 2.57 to 3.31 Å. The sheet bends by 0.3 Å across the cell.", "largest_moments_μB": ["Ge 0.21", "Ge 0.17", "Au 0.13", "Ge 0.09", "Ge 0.07"], "Bader_charges_e": ["Au -0.77"], "one_electron_levels_in_the_gap_eV": {"HSE06": ["0.58: up, filled, 57% on Ge, 32% on Se, 10% on Au", "0.97: up, filled, 60% on Ge, 26% on Se, 14% on Au", "0.79: down, filled, 59% on Ge, 29% on Se, 12% on Au", "1.61: down, empty, 62% on Ge, 26% on Se, 13% on Au"], "r²SCAN+rVV10 with spin–orbit coupling": ["0.58: filled", "0.74: filled", "0.95: filled", "1.33: empty"]}, "charge_correction_eV": 2.26, "nearest_atoms": ["Au 0.00 0.00 1.07", "Ge -1.90 1.70 1.52", "Ge 1.86 1.71 1.55", "Ge -0.03 -0.61 -1.39", "Ge 1.53 -2.19 0.93", "Ge -1.57 -2.17 0.92", "Se 1.87 2.52 -0.86", "Se -1.91 2.51 -0.88", "Se 3.86 0.06 1.06", "Se -3.91 0.05 1.05"]}], "lowest_neutral_shapes_of_the_search": [{"method": "r²SCAN+rVV10, roughly, in the small cell", "above_the_lowest_eV": 0.0, "net_spin_μB": 1, "structure": "One Au lies 0.41 Å sideways from a site of Se, with 5 Ge at 2.56, 2.61, 2.64, 2.82 and 2.89 Å. The sheet bends by 0.2 Å across the cell."}, {"method": "r²SCAN+rVV10, roughly, in the small cell", "above_the_lowest_eV": 0.97, "net_spin_μB": 1, "structure": "One Ge lies 0.79 Å inwards and 1.29 Å sideways from a site of Ge, with 1 Au at 2.40 Å, 2 Se at 2.51 Å and 1 Ge at 2.61 Å. One Au lies 0.83 Å beyond the sheet's outer plane of atoms, bridging two atoms, with 2 Ge at 2.40 and 2.43 Å. A site of Se is empty, and around it Ge–Ge is 5.04 Å, against 3.95 Å in the perfect sheet. Those two sites are 2.56 Å apart. The sheet bends by 0.2 Å across the cell."}], "run_times": ["r²SCAN+rVV10 single point in our DFT code (48 atoms): 20 s on 4 vCPUs (AMD EPYC).", "r²SCAN+rVV10 rough relaxations of the search, up to eight in turn, in our DFT code, 17 runs (48 atoms): 69 to 1,889 s each on 4 vCPUs (AMD EPYC 9755).", "relaxations with a learned potential, and not DFT (48 atoms): 4 s on one shared H100.", "r²SCAN+rVV10 single point in our DFT code, 6 runs (100 atoms): 39 to 203 s each on 16 vCPUs (AMD EPYC, AMD EPYC 9755).", "r²SCAN+rVV10 relaxation in our DFT code, 6 runs (100 atoms): 172 to 494 s each on 16 vCPUs (AMD EPYC 9755).", "HSE06 single point in our DFT code (100 atoms): 10 s on one H200.", "HSE06 relaxation in our DFT code, 14 runs (100 atoms): 13 to 42 s each on one H100.", "HSE06 search for a lower electronic state in our DFT code, 5 runs (100 atoms): 37 to 44 s each on one H100.", "r²SCAN+rVV10 search for a lower electronic state in our DFT code, 4 runs (100 atoms): 404 to 675 s each on 16 vCPUs (AMD EPYC 9755).", "screened hybrid single point in our DFT code (100 atoms): 30 s on one H200.", "screened hybrid single point with a search for a lower electronic state in our DFT code, 4 runs (100 atoms): 47 to 118 s each on one H100.", "rev-vdW-DF2 single point in our DFT code (100 atoms): 35 s on 16 vCPUs (AMD EPYC).", "rev-vdW-DF2 relaxation with a search for a lower electronic state in our DFT code, 4 runs (100 atoms): 181 to 633 s each on 16 vCPUs (AMD EPYC 9755).", "r²SCAN+rVV10 spin–orbit single point in our DFT code (100 atoms): 13 s on one H200.", "r²SCAN+rVV10 spin–orbit single point with a search for a lower electronic state in our DFT code, 4 runs (100 atoms): 18 to 36 s each on one H100."]}